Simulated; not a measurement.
{"formula": "SrAu4In2Al", "space_group": "R-3m", "property": "Bader charges", "method": {"name": "r²SCAN, with Bader's analysis of the density", "program": "our DFT code", "known_error": "In our tests on over 100 crystals, our DFT code's and VASP's mean charges of an element differed by 0.01 e in the median, and by about 0.3 e at most, in perchlorates, where our DFT code's match a calculation with all the electrons."}, "notes": ["Sites are numbered by element in the order of the structure's list, and are given only where an element's atoms differ by 0.05 e or more.", "A Bader charge is not an oxidation state: in a salt it's usually smaller, and in an alloy it also counts how the atoms share the space.", "Our own script averages the atoms' charges, and gives any maximum of the density on a bond between two like atoms of a non-metal or metalloid to those atoms.", "Electrons between the atoms, as in an electride, count as an atom's unless the density has a maximum there.", "The values leave out spin–orbit coupling."], "structure": {"cell": {"a": 4.628, "c": 28.523}, "sites": [["Sr", "3a", 0, 0, 0], ["Au", "6c", 0, 0, 0.1452], ["Au", "6c", 0, 0, 0.4044], ["In", "6c", 0, 0, 0.2475], ["Al", "3b", 0, 0, 0.5]], "relaxed_in": "r²SCAN", "starting_structure": "a calculated one from the Alexandria database"}, "values": {"mean_charges_e": {"Sr": 1.45, "Au": -1.09, "In": 0.55, "Al": 1.8}, "charges_of_unlike_sites_e": {"Au1": -0.98, "Au2": -1.2}, "mean_basin_volumes_Å3": {"Sr": 20.0, "Au": 26.8, "In": 20.8, "Al": 7.6}}, "ground_state": {"method": "r²SCAN", "program": "our DFT code", "energy_above_hull_meV_per_atom": 97, "magnetic_order": "none"}, "run_times": {"this_property": ["Our DFT code, r²SCAN single point with Bader charges (8 atoms, 578 k-points): 32 s on 4 vCPUs (Intel Xeon)."]}}